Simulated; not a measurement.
{"formula": "HfPdPtZn", "space_group": "I-4m2", "property": "plasma frequency and Fermi velocity", "method": {"name": "r²SCAN", "program": "The DFT code and BoltzTraP2 26.3.1", "known_error": "In our tests on 28 metals, its plasma frequencies missed the measured ones by 13% in the median and were mostly too high, most of all in the magnets Fe and FeSn, at 1.7 and 2.6 times the measured."}, "notes": ["BoltzTraP2 interpolated the bands from 725 irreducible k-points. The sums over the Fermi surface are at 300 K, without spin–orbit coupling. The plasma frequency is Drude's, unscreened. All electrons are taken to have one mean free path λ, which isn't calculated. Correlations that make electrons heavier are left out."], "values": {"plasma_frequency_eV": 2.3, "rms_fermi_velocity_1e5_m_per_s": 3.84, "resistivity_times_mean_free_path_1e-16_ohm_m2": 41.2, "lowest_plasma_frequency_eV": 1.12, "highest_plasma_frequency_eV": 2.7, "resistivity_times_mean_free_path_along_best_axis_1e-16_ohm_m2": 31.0, "resistivity_times_mean_free_path_along_worst_axis_1e-16_ohm_m2": 120}, "structure": {"cell": {"a": 4.074, "c": 7.642}, "sites": [["Hf", "2a", 0, 0, 0], ["Pd", "2c", 0, 0.5, 0.25], ["Pt", "2d", 0, 0.5, 0.75], ["Zn", "2b", 0, 0, 0.5]], "relaxed_in": "r²SCAN", "starting_structure": "a calculated one from the Alexandria database"}, "ground_state": {"method": "r²SCAN", "program": "dft", "energy_above_hull_meV_per_atom": 56, "magnetic_order": "none"}, "notes_on_the_results": {"notes": ["The plasma frequency is 2.70 eV in the ab plane and 1.12 along c, with a root mean square of 2.30. On their own k-mesh, these sums have 0.22 states per eV and atom at the Fermi level.", "The resistivity times λ is 31.0 × 10⁻¹⁶ Ω m² in the ab plane and 120 along c, with a harmonic mean of 41.2."]}, "run_times": {"this_property": ["r²SCAN single point with band energies, 5 runs (4 atoms, 800 k-points): from 14 s (bands at 114 k-points) to 41 s (bands at 725 k-points) on 4 vCPUs (AMD EPYC), summing to 2.2 min.", "BoltzTraP2, band interpolation and Boltzmann transport, 3 runs (4 atoms, 4 bands): from 8 s (114 irreducible k-points) to 13 s (725 irreducible k-points) on 4 vCPUs (AMD EPYC), summing to 31 s.", "Together these used 11 vCPU-minutes."]}}